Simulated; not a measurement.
{"material": "Sc₂Sb on ZnO(0001)", "family": "contacts to zinc oxide and gallium oxide", "design": {"semiconductor": "ZnO", "face": "(0001)", "contact": "Sc2Sb"}, "name": "Sc₂Sb on ZnO(0001)", "semiconductor": "ZnO", "semiconductor_face": "(0001)", "contact": "Sc2Sb", "contact_structure": "relaxed from COD 8100587", "contact_space_group": "P4/nmm", "spin": "none, so any magnetic order is left out", "terminating_element": null, "segregated_element": null, "method": "Periodic cells of alternating semiconductor and contact, each with two interfaces and its own orientation of the contact, which takes the strain. The learned potential PET-MAD chose each cell's endings and arrangement. Our DFT code then relaxed all but the semiconductor's middle in r²SCAN (PAW, 480 eV). A barrier joins r²SCAN's Fermi level to the bulk's HSE06 band edges through the electrostatic potential in that middle, with spin–orbit coupling in the valence edge. It is the named face's, and the interface energy is the mean of that face's and the opposite one's. The interface energy is against the bulk semiconductor and the strained contact, whose strain energy is the learned potential's, at the chemical potentials given, which are in the middle of any range that is left free, and against the pure element for any added atoms. That with no reservoir has each cell at the potentials that favour it least, of those that the two crystals allow. A relaxation has settled once its forces are under 0.12 eV/Å and the next step promises under 0.03 eV, or once they are under 0.35 eV/Å and two steps have gained under 0.03 eV.", "check_against_measurements": {"summary": "This method failed its comparison with measurements on such contacts. Against published electron barriers of 28 contacts on ZnO and β-Ga₂O₃, it was 0.57 eV off (root mean square), and 0.28 eV too low on average. The difference between two contacts was 0.75 eV off, which is worse than the 0.25 eV of predicting none, as it makes barriers vary with the metal far more than measured ones do. Compounds and interface energies are unchecked. That comparison came before the search was made to favour stoichiometric faces, and a rerun of most of its cases was still worse than predicting none. The calculated gaps of ZnO and β-Ga₂O₃ are only 2.50 and 4.19 eV, against a measured 3.35 (as quoted in Allen's thesis, University of Canterbury, 2008) and 4.88 (as quoted by Mock et al., Physical Review B 96, 245205, 2017), so hole barriers are probably too low. So these values are this method's, and aren't known to be a real contact's.", "properties": {}}, "notes": ["on this polar face the barrier is rough, as the potential's slope in the semiconductor's middle is followed in a straight line to the face", "every interface is clean and at 0 K; the search lets the outer 3 to 4 Å of each crystal mix, which for a reactive metal can take up most or all of the contact, as that may be only 11 Å thick", "the search is short and can miss the lowest arrangement, and the barriers have no image lowering or band bending", "the k-mesh is shifted to leave out the zone's centre, so states at a band's very edge aren't sampled; a negative barrier means that the Fermi level lies in the band, and its size is rough", "VASP supplied the band edges' small steps from the k-mesh to the true extrema, and the spin–orbit shift", "in choosing the cells, any more or less O than a stoichiometric face has was priced at whichever end of the semiconductor's range of chemical potentials favours it least", "the search could add or remove outer atoms, so the element that meets the contact needn't be the one that usually ends this face"], "caution": "Some of these results are doubtful; see the notes after them.", "electron_barrier_eV": -0.83, "hole_barrier_eV": 3.33, "hse06_band_gap_eV": 2.5, "interface_energy_J_per_m2": -5.26, "interface_energy_with_no_reservoir_J_per_m2": -3.09, "values_are": "means over the cells", "cells_without_a_result": 0, "barrier_standard_error_eV": 0.27, "barrier_standard_error_is": "from the 0.27 eV by which such a contact's cells usually scatter", "chemical_potentials_against_the_elements_eV": {"Zn": -1.64, "O": -1.64, "Sc": -0.69, "Sb": -1.37}, "cells": [{"contact_face": "(100)", "contact_strains_percent": [1.6, -5.0], "area_angstrom2": 63.6, "formula": "O71Sb12Sc30Zn63", "electron_barrier_eV": -0.83, "hole_barrier_eV": 3.33, "interface_energy_J_per_m2": -5.26, "rough_electron_barrier_at_the_opposite_face_eV": 0.18, "depth_of_the_deepest_atom_whose_bonding_differs_from_the_bulks_angstrom": 5.2, "k_mesh": [4, 4, 1], "largest_force_eV_per_angstrom": 0.261, "relaxation_settled": false, "thickest_mixed_layer_angstrom": 4.1, "contact_atoms": 42, "contact_atoms_over_3.6_angstrom_from_the_semiconductors": 16, "structure_from_the_learned_potential": {"lattice_angstrom": [[-1.619, 8.415, 0.0], [-6.478, -5.61, 0.0], [-1.79, -2.852, 41.33]], "species": ["Sc", "Sb", "Sb", "Sc", "Sc", "Sb", "Sb", "Sc", "O", "O", "O", "Zn", "Sc", "Sc", "Sc", "Sc", "O", "Zn", "O", "O", "O", "Sc", "Zn", "Zn", "Zn", "Zn", "Zn", "O", "O", "O", "O", "O", "O", "O", "Zn", "Zn", "Zn", "Zn", "Zn", "Zn", "Zn", "O", "O", "O", "O", "O", "O", "O", "Zn", "Zn", "Zn", "Zn", "Zn", "Zn", "Zn", "O", "O", "O", "O", "O", "O", "O", "Zn", "Zn", "Zn", "Zn", "Zn", "Zn", "Zn", "O", "O", "O", "O", "O", "O", "O", "Zn", "Zn", "Zn", "Zn", "Zn", "Zn", "Zn", "O", "O", "O", "O", "O", "O", "O", "Zn", "Zn", "Zn", "Zn", "Zn", "Zn", "Zn", "O", "O", "O", "O", "O", "O", "O", "Zn", "Zn", "Zn", "Zn", "Zn", "Zn", "Zn", "Zn", "Zn", "Zn", "Zn", "Zn", "Zn", "O", "O", "O", "Zn", "O", "O", "O", "Zn", "Zn", "Zn", "Zn", "O", "Zn", "Zn", "Zn", "O", "O", "O", "O", "O", "O", "Sc", "Sc", "Sc", "O", "Sc", "O", "O", "O", "O", "Sc", "O", "O", "Sc", "O", "Sc", "Sc", "Sc", "O", "Sb", "Sb", "Sc", "Sc", "Sb", "Sb", "Sc", "Sc", "Sc", "Sc", "Sc", "Sc", "Sb", "Sb", "Sc", "Sc", "Sb", "Sb", "Sc", "Sc"], "cartesian_positions_angstrom": [[-6.733, 3.885, -16.646], [-3.487, 0.208, -16.372], [-4.032, 4.422, -16.275], [-1.699, 2.42, -15.518], [-2.971, 7.101, -15.167], [-7.225, -0.444, -14.803], [-5.987, -4.576, -14.014], [-4.767, 2.596, -13.968], [-2.749, 2.09, -13.72], [-1.964, -1.351, -13.208], [-4.174, 4.144, -12.86], [-5.353, -0.108, -12.774], [-2.215, 3.741, -12.511], [-3.59, -2.612, -12.403], [-1.494, 6.958, -12.36], [-2.284, 0.565, -12.312], [-1.339, 5.235, -11.467], [-5.388, 1.904, -11.218], [-1.606, 2.28, -11.186], [-0.712, -0.21, -11.02], [-4.62, -3.358, -10.89], [-6.386, -4.075, -10.329], [-4.382, -0.446, -10.302], [-2.061, -1.383, -9.967], [-3.394, 2.13, -9.927], [-4.63, 4.41, -9.903], [-2.24, 4.794, -9.823], [-6.488, -3.774, -8.347], [-4.843, -0.896, -8.371], [-6.466, 1.908, -8.26], [-1.634, -0.987, -8.098], [-1.593, 4.671, -8.056], [-3.181, 1.878, -8.025], [-4.9, 4.66, -7.98], [-6.424, 0.082, -7.621], [-4.899, -2.728, -7.59], [-8.054, 2.723, -7.55], [-3.26, -0.018, -7.486], [-4.927, 2.745, -7.449], [-1.54, 2.782, -7.458], [-3.265, 5.582, -7.356], [-4.885, -2.781, -5.613], [-6.466, 0.004, -5.617], [-3.249, -0.006, -5.539], [-4.864, 2.798, -5.493], [-0.002, 0.005, -5.584], [-1.592, 2.8, -5.52], [-3.236, 5.608, -5.439], [-6.452, -3.754, -4.894], [-1.578, 4.678, -4.897], [-4.879, -0.931, -4.901], [-6.493, 1.849, -4.902], [-1.615, -0.91, -4.89], [-3.232, 1.874, -4.897], [-4.902, 4.678, -4.901], [-6.478, -3.74, -2.929], [-1.619, 4.675, -2.929], [-4.858, -0.935, -2.929], [-6.478, 1.87, -2.929], [-1.619, -0.935, -2.929], [-3.239, 1.87, -2.929], [-4.858, 4.675, -2.929], [-4.858, -2.805, -2.296], [-6.478, 0.0, -2.296], [-3.239, 0.0, -2.296], [-4.858, 2.805, -2.296], [0.0, 0.0, -2.296], [-1.619, 2.805, -2.296], [-3.239, 5.61, -2.296], [-4.858, -2.805, -0.316], [-6.478, 0.0, -0.316], [-3.239, 0.0, -0.316], [-4.858, 2.805, -0.316], [0.0, 0.0, -0.316], [-1.619, 2.805, -0.316], [-3.239, 5.61, -0.316], [-6.478, -3.74, 0.316], [-1.619, 4.675, 0.316], [-4.858, -0.935, 0.316], [-6.478, 1.87, 0.316], [-1.619, -0.935, 0.316], [-3.239, 1.87, 0.316], [-4.858, 4.675, 0.316], [-6.478, -3.74, 2.296], [-1.619, 4.675, 2.296], [-4.858, -0.935, 2.296], [-6.478, 1.87, 2.296], [-1.619, -0.935, 2.296], [-3.239, 1.87, 2.296], [-4.858, 4.675, 2.296], [-4.858, -2.805, 2.929], [-6.478, 0.0, 2.929], [-3.239, 0.0, 2.929], [-4.858, 2.805, 2.929], [0.0, 0.0, 2.929], [-1.619, 2.805, 2.929], [-3.239, 5.61, 2.929], [-4.882, -2.838, 4.884], [-6.46, 0.003, 4.907], [-3.176, 0.045, 4.892], [-4.887, 2.814, 4.999], [0.022, -0.046, 4.931], [-1.648, 2.82, 4.968], [-3.265, 5.621, 4.96], [-6.501, -3.783, 5.469], [-1.611, 4.707, 5.5], [-4.814, -0.928, 5.584], [-6.509, 1.825, 5.659], [-1.598, -0.928, 5.578], [-3.257, 1.878, 5.501], [-4.882, 4.708, 5.532], [-3.591, -0.193, 7.604], [-4.951, -2.396, 7.563], [-3.29, 5.693, 8.185], [-5.262, 2.656, 7.762], [-6.569, 0.365, 7.97], [-8.062, 2.93, 8.368], [-1.666, 4.812, 7.538], [-3.401, 1.841, 7.808], [-5.022, 4.647, 7.739], [-1.621, 2.88, 7.99], [-1.645, -0.814, 7.635], [-6.473, -3.67, 7.476], [-5.198, -0.777, 8.781], [-3.388, 1.756, 9.914], [-5.032, 4.903, 9.965], [-6.977, 2.256, 10.554], [-2.102, -1.413, 10.336], [-1.67, 2.776, 10.029], [-5.336, -0.752, 10.674], [-2.221, 4.609, 10.478], [-6.504, -3.866, 10.473], [-4.905, 2.968, 10.464], [-7.081, 0.22, 10.754], [-3.447, 0.06, 10.914], [-4.966, -2.682, 11.244], [-1.077, -0.937, 11.897], [-2.796, 4.449, 12.423], [-7.831, 0.502, 12.707], [-4.598, 3.152, 12.505], [-2.526, 0.131, 12.735], [-6.458, 2.169, 12.666], [-5.177, -2.378, 13.281], [-6.836, -3.872, 13.481], [-3.258, 1.925, 13.283], [-6.696, -1.1, 13.418], [-3.697, -1.015, 13.915], [-1.772, 3.253, 13.793], [-5.551, 4.334, 13.958], [-1.929, 7.067, 14.522], [-7.304, 3.101, 14.22], [-2.656, 4.213, 15.363], [-3.727, -0.716, 15.862], [-4.625, 4.383, 15.752], [-2.005, 5.944, 16.117], [-2.372, -2.141, 16.45], [-5.643, 1.582, 16.488], [-5.605, -2.719, 16.659], [-6.705, 3.535, 18.629], [-5.894, -0.567, 18.689], [-1.417, 0.233, 18.718], [-2.169, 4.489, 18.858], [-3.694, 2.009, 18.535], [-3.03, -2.298, 18.507], [-1.332, 2.406, 20.86], [-2.144, 6.705, 20.852], [-3.429, -0.12, 20.822], [-4.242, 4.038, 20.827], [-5.004, -2.628, 20.773], [-5.767, 1.592, 20.828], [-6.719, 3.58, 22.972], [-5.855, -0.595, 22.966], [-1.466, 0.214, 22.975], [-2.169, 4.494, 22.859], [-3.683, 2.081, 23.273], [-3.063, -2.331, 23.028]]}, "structure_relaxed_in_r2scan": {"lattice_angstrom": [[-1.619, 8.415, 0.0], [-6.478, -5.61, 0.0], [-1.716, -2.589, 41.368]], "species": ["Sc", "Sb", "Sb", "Sc", "Sc", "Sb", "Sb", "Sc", "O", "O", "O", "Zn", "Sc", "Sc", "Sc", "Sc", "O", "Zn", "O", "O", "O", "Sc", "Zn", "Zn", "Zn", "Zn", "Zn", "O", "O", "O", "O", "O", "O", "O", "Zn", "Zn", "Zn", "Zn", "Zn", "Zn", "Zn", "O", "O", "O", "O", "O", "O", "O", "Zn", "Zn", "Zn", "Zn", "Zn", "Zn", "Zn", "O", "O", "O", "O", "O", "O", "O", "Zn", "Zn", "Zn", "Zn", "Zn", "Zn", "Zn", "O", "O", "O", "O", "O", "O", "O", "Zn", "Zn", "Zn", "Zn", "Zn", "Zn", "Zn", "O", "O", "O", "O", "O", "O", "O", "Zn", "Zn", "Zn", "Zn", "Zn", "Zn", "Zn", "O", "O", "O", "O", "O", "O", "O", "Zn", "Zn", "Zn", "Zn", "Zn", "Zn", "Zn", "Zn", "Zn", "Zn", "Zn", "Zn", "Zn", "O", "O", "O", "Zn", "O", "O", "O", "Zn", "Zn", "Zn", "Zn", "O", "Zn", "Zn", "Zn", "O", "O", "O", "O", "O", "O", "Sc", "Sc", "Sc", "O", "Sc", "O", "O", "O", "O", "Sc", "O", "O", "Sc", "O", "Sc", "Sc", "Sc", "O", "Sb", "Sb", "Sc", "Sc", "Sb", "Sb", "Sc", "Sc", "Sc", "Sc", "Sc", "Sc", "Sb", "Sb", "Sc", "Sc", "Sb", "Sb", "Sc", "Sc"], "cartesian_positions_angstrom": [[-6.808, 3.921, -16.523], [-3.552, 0.18, -16.3], [-4.086, 4.419, -16.201], [-1.774, 2.358, -15.41], [-2.983, 7.107, -15.107], [-7.244, -0.453, -14.784], [-5.987, -4.559, -13.892], [-4.767, 2.605, -13.857], [-2.753, 2.056, -13.648], [-1.931, -1.352, -13.173], [-4.134, 4.14, -12.804], [-5.356, -0.287, -12.808], [-2.187, 3.706, -12.443], [-3.506, -2.578, -12.298], [-1.524, 6.942, -12.302], [-2.387, 0.505, -12.169], [-1.175, 5.173, -11.465], [-5.367, 1.869, -11.209], [-1.677, 2.239, -11.094], [-0.684, -0.233, -10.941], [-4.599, -3.31, -10.799], [-6.373, -4.068, -10.348], [-4.276, -0.448, -10.249], [-2.047, -1.41, -9.948], [-3.406, 2.129, -9.909], [-4.651, 4.291, -9.906], [-2.289, 4.922, -9.872], [-6.488, -3.778, -8.35], [-4.861, -0.895, -8.35], [-6.479, 1.901, -8.192], [-1.652, -0.977, -8.059], [-1.606, 4.668, -8.093], [-3.186, 1.871, -7.996], [-4.901, 4.66, -7.959], [-6.444, 0.067, -7.629], [-4.898, -2.738, -7.611], [-8.076, 2.742, -7.549], [-3.274, -0.021, -7.479], [-4.921, 2.751, -7.446], [-1.546, 2.794, -7.486], [-3.264, 5.574, -7.37], [-4.889, -2.78, -5.609], [-6.473, -0.001, -5.602], [-3.255, -0.008, -5.519], [-4.865, 2.798, -5.477], [-0.006, 0.009, -5.565], [-1.593, 2.8, -5.53], [-3.236, 5.604, -5.438], [-6.455, -3.748, -4.901], [-1.583, 4.674, -4.903], [-4.885, -0.933, -4.906], [-6.495, 1.849, -4.912], [-1.618, -0.915, -4.898], [-3.229, 1.875, -4.906], [-4.904, 4.683, -4.913], [-6.478, -3.74, -2.929], [-1.619, 4.675, -2.929], [-4.858, -0.935, -2.929], [-6.478, 1.87, -2.929], [-1.619, -0.935, -2.929], [-3.239, 1.87, -2.929], [-4.858, 4.675, -2.929], [-4.858, -2.805, -2.296], [-6.478, 0.0, -2.296], [-3.239, 0.0, -2.296], [-4.858, 2.805, -2.296], [0.0, 0.0, -2.296], [-1.619, 2.805, -2.296], [-3.239, 5.61, -2.296], [-4.858, -2.805, -0.316], [-6.478, 0.0, -0.316], [-3.239, 0.0, -0.316], [-4.858, 2.805, -0.316], [0.0, 0.0, -0.316], [-1.619, 2.805, -0.316], [-3.239, 5.61, -0.316], [-6.478, -3.74, 0.316], [-1.619, 4.675, 0.316], [-4.858, -0.935, 0.316], [-6.478, 1.87, 0.316], [-1.619, -0.935, 0.316], [-3.239, 1.87, 0.316], [-4.858, 4.675, 0.316], [-6.478, -3.74, 2.296], [-1.619, 4.675, 2.296], [-4.858, -0.935, 2.296], [-6.478, 1.87, 2.296], [-1.619, -0.935, 2.296], [-3.239, 1.87, 2.296], [-4.858, 4.675, 2.296], [-4.858, -2.805, 2.929], [-6.478, 0.0, 2.929], [-3.239, 0.0, 2.929], [-4.858, 2.805, 2.929], [0.0, 0.0, 2.929], [-1.619, 2.805, 2.929], [-3.239, 5.61, 2.929], [-4.859, -2.851, 4.866], [-6.415, -0.028, 4.926], [-3.204, 0.025, 4.903], [-4.855, 2.814, 4.947], [0.022, -0.037, 4.925], [-1.64, 2.837, 4.956], [-3.244, 5.643, 4.926], [-6.476, -3.76, 5.49], [-1.611, 4.735, 5.529], [-4.792, -1.018, 5.643], [-6.478, 1.828, 5.552], [-1.609, -0.917, 5.6], [-3.239, 1.87, 5.491], [-4.856, 4.72, 5.565], [-3.593, -0.198, 7.708], [-5.043, -2.344, 7.907], [-3.305, 5.717, 8.295], [-5.211, 2.619, 7.681], [-6.692, 0.644, 7.975], [-8.142, 2.976, 8.38], [-1.647, 4.915, 7.538], [-3.343, 1.834, 7.785], [-4.819, 4.521, 7.573], [-1.639, 2.982, 7.993], [-1.668, -0.796, 7.604], [-6.534, -3.652, 7.461], [-5.291, -0.372, 8.808], [-3.296, 1.83, 9.937], [-5.37, 4.758, 9.641], [-7.477, 2.335, 10.663], [-2.28, -1.515, 10.44], [-1.58, 2.879, 10.007], [-5.391, -0.444, 10.724], [-2.242, 4.675, 10.521], [-6.133, -3.279, 10.328], [-4.683, 3.118, 10.445], [-7.201, 0.305, 10.904], [-3.459, 0.155, 10.945], [-5.458, -2.09, 11.735], [-1.184, -0.842, 11.884], [-2.898, 4.61, 12.435], [-7.953, 0.621, 12.813], [-4.756, 3.375, 12.442], [-2.585, 0.32, 12.793], [-6.656, 2.417, 12.594], [-5.368, -2.044, 13.658], [-7.147, -3.791, 13.69], [-3.477, 2.088, 13.191], [-6.996, -0.847, 13.903], [-3.736, -0.746, 14.083], [-2.012, 3.368, 13.855], [-5.732, 4.533, 14.008], [-2.042, 7.221, 14.578], [-7.434, 3.272, 14.248], [-2.885, 4.242, 15.442], [-3.604, -0.469, 16.017], [-4.812, 4.579, 15.808], [-2.019, 5.932, 16.067], [-2.356, -1.999, 16.558], [-5.735, 1.79, 16.594], [-5.59, -2.428, 16.842], [-6.726, 3.769, 18.741], [-5.905, -0.285, 18.777], [-1.462, 0.518, 18.754], [-2.141, 4.724, 18.953], [-3.742, 2.306, 18.602], [-2.946, -2.084, 18.579], [-1.344, 2.651, 20.943], [-2.182, 6.971, 20.925], [-3.41, 0.147, 20.898], [-4.206, 4.288, 20.935], [-4.998, -2.374, 20.876], [-5.783, 1.844, 20.924], [-6.718, 3.835, 23.077], [-5.857, -0.33, 23.101], [-1.475, 0.458, 23.062], [-2.187, 4.782, 22.985], [-3.646, 2.347, 23.428], [-3.075, -2.055, 23.152]]}}], "notes_on_the_results": {"notes": ["in cell 1 one or more of the contact's atoms have at least four O neighbours, as in their oxide, which the mixed layer's thickness can miss; the barrier is that of this reacted interface", "in cell 1 the two interfaces together hold much more O than the semiconductor's formula gives, as the search could add and remove atoms; a real contact with less O to draw on could have another barrier", "the relaxation of cell 1 stopped before it had settled, so those values aren't a fully relaxed interface's", "at electron barriers under 0.37 eV the Fermi level is inside r²SCAN's own conduction band, whose electrons may hold the barrier up", "in its cell the two crystals have mixed, so the interface isn't abrupt: the barrier there is that of the mixed layer found, and not of the contact's own crystal and face, and the interface energy includes the heat of that reaction, as far as this thin cell and short search let it go", "the search could add or remove atoms at the chemical potentials given, as if from a reservoir, and the interface energy includes what that gained; had the two crystals been their only source, with pure elements left over, the same cells would give −3.09 J/m², or less if those elements reacted in turn"]}, "run_times": ["structure search with the learned potential PET-MAD (176 atoms): 700 s on 16 vCPUs (AMD EPYC).", "r²SCAN relaxation in our DFT code (176 atoms): 995 s on 16 vCPUs (Intel Xeon).", "r²SCAN single point in our DFT code (176 atoms): 1,717 s on 16 vCPUs (Intel Xeon)."]}